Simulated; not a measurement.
{"formula": "Ca2W3O8", "space_group": "Cm", "property": "band gap under pressure", "method": {"name": "r²SCAN+U (U = 3 eV on W), from cells of slightly less and more volume with the shape and atoms relaxed, at 0 K", "program": "dft", "known_error": "In our tests of r²SCAN on nine mostly stiff crystals without moments, the gap's dE/d ln V was on average 1.0 eV from the measured one and its dE/dP 7 meV per GPa, though a soft crystal's error per GPa can be many times that."}, "notes": ["The slopes leave out spin–orbit coupling, which can change them.", "The remaining notes are on the crystal's structure and ground state.", "A U works against bonds between atoms of Mo or W, and favours moments in their place. There are such bonds in this crystal, whose energy above the hull may therefore be much too high, unless the competing phases have them too.", "In our tests on oxides, the gap in r²SCAN with a U missed measured ones by 0.5 eV on average, and was about as often too wide as too narrow."], "caution": "Some of these results are doubtful; see the notes after them.", "values": {"gap_slope_with_pressure_meV_per_GPa": 6.5, "gap_slope_with_log_volume_eV": -0.94, "least_direct_gap_slope_with_log_volume_eV": -0.62, "hydrostatic_bulk_modulus_GPa": 145}, "structure": {"cell": {"a": 11.528, "b": 5.834, "c": 5.065, "beta": 105.64}, "sites": [["Ca", "2a", 0, 0, 0], ["Ca", "2a", 0.4416, 0, 0.3269], ["W", "2a", 0.714, 0, 0.0996], ["W", "4b", 0.2142, 0.2694, 0.6687], ["O", "2a", 0.1162, 0, 0.7185], ["O", "2a", 0.3082, 0, 0.5777], ["O", "2a", 0.5797, 0, 0.7378], ["O", "2a", 0.8195, 0, 0.5308], ["O", "4b", 0.117, 0.2771, 0.2647], ["O", "4b", 0.3333, 0.2698, 0.0352]], "relaxed_in": "r²SCAN+U (U = 3 eV on W)", "starting_structure": "a calculated one from the Open Quantum Materials Database"}, "ground_state": {"method": "r²SCAN+U", "program": "dft", "energy_above_hull_meV_per_atom": 170, "band_gap_eV": 1.77, "band_gap_with_spin_orbit_eV": 1.74, "magnetic_order": "none"}, "notes_on_the_results": {"notes": ["With 2% less and more volume (steps of 0.02 in ln V), and the shape and atoms relaxed, the pressure changes by +3.05 and −2.75 GPa, which is a bulk modulus of 145 GPa. Each 1% of volume changes a by 0.44%, b by 0.34% and c by 0.22%, and the angles too.", "The r²SCAN+U gap changes by +20 meV when squeezed and by −17 meV when stretched, so dE/d ln V is −0.94 eV and dE/dP is 6.5 meV per GPa.", "The least direct gap changes by +13 meV when squeezed and by −12 meV when stretched, so its dE/d ln V is −0.62 eV and its dE/dP is 4.3 meV per GPa.", "A slope of under 1 eV in the volume is within the method's error, so even its sign is unsure.", "The remaining notes are on the crystal's structure and ground state.", "The lowest calculated mixture of competing phases rests on the fitted energy of W, with which that metal's compounds are usually off by 0.1 eV for each of its atoms, and seldom by over 0.3. Alloys and other metal-rich compounds of W are left out in r²SCAN+U, and one of them might lower the mixture."]}, "run_times": {"this_property": ["r²SCAN+U relaxation in a fixed cell, 7 runs (13 atoms, 256 k-points): from 13 s (1 step) to 40 s (7 steps) on 16 vCPUs (AMD EPYC), summing to 3.2 min.", "r²SCAN+U single point with band energies, 3 runs (13 atoms, 256 k-points, bands at 68 k-points): 15 to 17 s each on 16 vCPUs (AMD EPYC), summing to 47 s.", "Together these used 63 vCPU-minutes."]}}